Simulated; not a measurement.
{"formula": "BaGaSn2", "space_group": "P2_1/m", "property": "plasma frequency and Fermi velocity", "method": {"name": "r²SCAN", "program": "The DFT code and BoltzTraP2 26.3.1", "known_error": "In our tests on 28 metals, its plasma frequencies missed the measured ones by 13% in the median and were mostly too high, most of all in the magnets Fe and FeSn, at 1.7 and 2.6 times the measured."}, "notes": ["BoltzTraP2 interpolated the bands from 645 irreducible k-points. The sums over the Fermi surface are at 300 K, without spin–orbit coupling. The plasma frequency is Drude's, unscreened. All electrons are taken to have one mean free path λ, which isn't calculated. Correlations that make electrons heavier are left out.", "The remaining notes are on the crystal's structure and ground state.", "r²SCAN puts grey tin, the reference for Sn, about 0.1 eV per atom too far below white tin, the metal (against the real difference in Mehl et al., arXiv:2010.07168). So a metal's formation energy can be about 0.1 eV too high for each Sn atom, as our fit to measured intermetallics also finds, with a wide scatter. That changes its energy above the hull only where elemental Sn is a competing phase."], "values": {"plasma_frequency_eV": 3.87, "rms_fermi_velocity_1e5_m_per_s": 8.3, "resistivity_times_mean_free_path_1e-16_ohm_m2": 32.2, "lowest_plasma_frequency_eV": 1.11, "highest_plasma_frequency_eV": 5.46, "resistivity_times_mean_free_path_along_best_axis_1e-16_ohm_m2": 17.8, "resistivity_times_mean_free_path_along_worst_axis_1e-16_ohm_m2": 172}, "structure": {"cell": {"a": 5.441, "b": 4.719, "c": 9.841, "beta": 105.42}, "sites": [["Ba", "2e", 0.0797, 0.25, 0.2131], ["Ga", "2e", 0.2979, 0.25, 0.6429], ["Sn", "2e", 0.5528, 0.25, 0.9224], ["Sn", "2e", 0.7404, 0.25, 0.5075]], "relaxed_in": "r²SCAN", "starting_structure": "a calculated one from the Alexandria database"}, "ground_state": {"method": "r²SCAN", "program": "dft", "energy_above_hull_meV_per_atom": 37, "magnetic_order": "none"}, "notes_on_the_results": {"notes": ["The plasma frequency is 5.46 eV along a, 3.73 along b and 1.11 normal to the ab plane, with a root mean square of 3.87. On their own k-mesh, these sums have 0.25 states per eV and atom at the Fermi level.", "The resistivity times λ is 17.8 × 10⁻¹⁶ Ω m² along a, 32.1 along b and 172 normal to the ab plane, with a harmonic mean of 32.2."]}, "run_times": {"this_property": ["r²SCAN single point with band energies, 5 runs (8 atoms, 196 k-points): from 6 s (bands at 95 k-points) to 18 s (bands at 645 k-points) on 16 vCPUs (AMD EPYC), summing to 63 s.", "BoltzTraP2, band interpolation and Boltzmann transport, 3 runs (8 atoms, 5 bands): from 4 s (95 irreducible k-points) to 6 s (645 irreducible k-points) on 4 vCPUs (Intel Xeon), summing to 15 s.", "Together these used 18 vCPU-minutes."]}}